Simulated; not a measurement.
{"formula": "LiSrCuO2", "space_group": "P2/c", "property": "effective masses", "method": {"name": "r²SCAN without spin–orbit coupling or phonons, as the bare bands' conductivity masses, averaged over each edge's carriers at 300 K", "program": "The DFT code and BoltzTraP2 26.3.1", "known_error": "In our tests against HSE06 with spin–orbit coupling, r²SCAN's mean masses were 8% off for the electrons of 12 semiconductors and 13% off for the holes of nine, which were mostly too light."}, "notes": ["A carrier's mass is the harmonic mean over directions.", "The distance to the next band is the least at one k-point, among the states within 0.1 eV of the edge.", "Coordinates of k are in the reciprocal axes of the conventional cell.", "The remaining notes are on the crystal's structure and ground state.", "r²SCAN binds monovalent Cu in oxides too weakly against divalent Cu and the metal, by about 0.1 eV for each Cu atom in our test against measurement. So it makes Cu₂O unstable against CuO and Cu, though the real one is stable.", "r²SCAN puts Cu's and Ag's filled d levels too high, so such a compound's gap is typically 0.8 to 1.5 eV too narrow, and can close."], "values": {"electron_mass_mₑ": 0.66, "electron_masses_by_direction_mₑ": {"at 12° from [101]": 0.39, "at 9° from [10−1]": 0.94, "along b": 1.1}, "electron_density_of_states_mass_mₑ": 0.96, "effective_density_of_conduction_states_at_300_K_per_cm3": 2.4e+19, "conduction_bottom_at": "near k = (0, 0.05, 0)", "distance_to_the_next_conduction_band_eV": 0.14, "hole_mass_mₑ": 1.0, "hole_masses_by_direction_mₑ": {"along c": 0.64, "along b": 0.96, "normal to the bc plane": 2.6}, "hole_density_of_states_mass_mₑ": 1.1, "effective_density_of_valence_states_at_300_K_per_cm3": 3e+19, "valence_top_at": "zone-boundary point k = (0.5, 0, 0)", "distance_to_the_next_valence_band_eV": 0.29}, "structure": {"cell": {"a": 5.573, "b": 4.086, "c": 5.932, "beta": 99.74}, "sites": [["Li", "2e", 0, 0.4775, 0.25], ["Sr", "2f", 0.5, 0.7606, 0.25], ["Cu", "2a", 0, 0, 0], ["O", "4g", 0.2435, 0.2977, 0.0557]], "relaxed_in": "r²SCAN", "starting_structure": "a calculated one from the Alexandria database"}, "ground_state": {"method": "r²SCAN", "program": "dft", "energy_above_hull_meV_per_atom": 92, "magnetic_order": "none"}, "run_times": {"this_property": ["r²SCAN single point with band energies, 2 runs (10 atoms, 72 k-points): 9 s (bands at 1 k-point) and 12 s (bands at 116 k-points) on 4 vCPUs (Intel Xeon).", "r²SCAN single point with band energies, 4 runs (10 atoms, 72 k-points): from 7 s (bands at 255 k-points) to 14 s (bands at 320 k-points) on 16 vCPUs (Intel Xeon), summing to 42 s.", "BoltzTraP2, band interpolation and Boltzmann transport (10 atoms, 4 bands, 620 irreducible k-points): 12 s on 4 vCPUs (AMD EPYC).", "Together these used 13 vCPU-minutes."]}}